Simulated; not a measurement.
{"formula": "In5Te3", "space_group": "Cmcm", "property": "band gap", "method": {"name": "HSE06, without phonons or spin–orbit coupling, but for the values that name the coupling", "program": "dft", "known_error": "In our tests HSE06 closed several narrow gaps, of up to 0.3 eV, and an optical one of 0.75 eV. A zero can also be false where the real crystal has a lower symmetry."}, "notes": ["The calculation keeps the crystal's symmetry, so it could miss a gap that needs orbitals or charges to order, or atoms to pair."], "values": {"band_gap_eV": 0.0, "band_gap_with_spin_orbit_eV": 0.0}, "structure": {"cell": {"a": 11.275, "b": 8.749, "c": 9.596}, "sites": [["In", "4c", 0, 0.0145, 0.25], ["In", "8f", 0, 0.2959, 0.5654], ["In", "8g", 0.2389, 0.7489, 0.25], ["Te", "4c", 0, 0.362, 0.25], ["Te", "8e", 0.2001, 0, 0]], "relaxed_in": "r²SCAN+rVV10", "starting_structure": "a calculated one from the Alexandria database"}, "ground_state": {"method": "r²SCAN+rVV10", "program": "dft", "energy_above_hull_meV_per_atom": 114, "band_gap_eV": 0.0, "band_gap_with_spin_orbit_eV": 0.0, "magnetic_order": "none"}, "notes_on_the_results": {"notes": ["When HSE06 is made self-consistent with spin–orbit coupling, there is still no gap.", "The remaining notes are on the crystal's structure and ground state.", "Another structure of this formula, one built by analogy in space group I4/mcm, lies 34 meV per atom below the crystal."]}, "run_times": {"this_property": ["HSE06 single point with band energies (16 atoms, 45 k-points, bands at 12 k-points): 7.7 min on 32 vCPUs (Intel Xeon).", "r²SCAN+SOC single point with band energies (16 atoms, 60 k-points, with a search for the band edges over many further k-points): 63 s on 16 vCPUs (AMD EPYC).", "HSE06+SOC single point with band energies (16 atoms, 45 k-points, bands at 3 k-points): 14 min on 8 vCPUs (AMD EPYC).", "r²SCAN single point (16 atoms, 24 k-points): 13 s on 4 vCPUs (Intel Xeon 6975P-C).", "r²SCAN single point (16 atoms, 192 k-points): 14 s on 16 vCPUs (AMD EPYC).", "r²SCAN single point with band energies (16 atoms, 108 k-points, bands at 109 k-points): 24 s on 16 vCPUs (AMD EPYC).", "Together these used 6.4 vCPU-hours."]}}